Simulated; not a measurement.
{"film": "amorphous In–Zn oxide (In:Zn = 1:5)", "defect": "one added Cl", "series": "Added Cl atoms in amorphous In–Zn oxide (In:Zn = 1:5), from site to site", "method": "Plane-wave PAW DFT in our DFT code, at the one k-point (¼, ¼, ¼) and at the film's own fixed lattice. r²SCAN found the structures, with the middle of a smooth cutoff at 330 eV in the searches and then at 540 eV. HSE06, DD-PBE0 and HISS are single points at those structures, at 510 eV. DD-PBE0 has 1/ε∞ = 0.253 of exact exchange, by the film's calculated ε∞, and HISS is a double range-separated hybrid. An even number of electrons was relaxed without spin, and then tested for a lower magnetic state in r²SCAN, but not in the hybrids. \"HSE06, relaxed\" is no single point, but has each structure converged again in HSE06. At each charge DFT relaxed starting structures about the site. Where a first round of those gave a form of the wanted sort, with an even number of electrons, a learned potential proposed more. The lowest form of that sort was taken, which needn't be the lowest in the cell. Where hops were searched, it then settled, step by step, into any lower minimum that it reaches with its charge kept, either over less than 0.2 eV or, if that minimum is no hop away, by a way no higher than its lowest hop. The film wasn't annealed about it. Only the ion Cl⁻ was searched, between the film's atoms or in the place of an O that it pushes out. The first starts lay within about 3.5 Å of the chosen O, and were followed wherever they relaxed to. A formation energy has the Fermi level at the same method's conduction edge, counts Cl from ½Cl₂ at rest, and has Kumagai and Oba's correction for a charge's images. The edges are from a 2×2×2 mesh through Γ. Electrons that spread over more than a quarter of the atoms are the band's, and give no value. Atoms' charges and spins, lengths and harmonic wavenumbers are r²SCAN's, the last with all but the defect's own atoms held. A free energy adds the ideal gases, those atoms' modes and an O₂'s spin states, less the chosen O's three modes for each O of the film that those atoms include or replace, and no other change in the film's vibrations or edges. To see whether the glass itself had relaxed, each of r²SCAN's forms was undone and relaxed, which can miss a gain. A form one hop away wasn't, and may include one. It's the end of a hop that was recorded, and others may end lower. In, Ga and Zn count as bonded to O, F or N within 2.65, 2.35 and 2.5 Å, and to Cl within 0.35 more. Two anions are bonded within 2.1 Å, or 2.3 with Cl. A metal's count of O leaves out an added O₂. Its bond to O is broken or made if it passes that length by 0.15 Å on both sides. Coordinates are in Å from the middle of the defect's anions, or from the O that has most of a lone hole, as are a form's distances to the chosen site and to other forms. The film's change leaves out any atom that is added or taken out, with its bonds.", "film's_making": "The film is modelled by 6 cubic, periodic and stoichiometric cells of 150 atoms, with no surface and no hydrogen of their own. A learned potential cooled each from a melt, at 30 K/ps from 1,900 to 700 K, at no pressure. Most compositions were cooled more slowly, but those like this one then tend to crystallise. 2 more of this film's cells were dropped for beginning to crystallise. r²SCAN relaxed the cells to zero pressure, though a cube keeps a shear stress of about 1 GPa, and aged them: it put a vacancy (neutral, and +2) or a proton at each O, or a hydride beside each metal atom, relaxed, undid that and relaxed again, and kept any form that was over 0.04 eV lower with no O–O or metal–metal bond. A wider search can still find lower ones. A sputtered or ALD film isn't made so, and its structure may differ.", "known_errors": "At 30 sites of ten such defects in three compositions, r²SCAN's search was repeated with up to twice the starts and other random shakes. Of their 55 forms, 51 kept their energy within 0.05 eV. The other four differed by 0.3 to 0.5 eV (20 to 35% of r²SCAN's mean gap), two each way, so a search can miss a lower form. In cells four times as large, relaxed again in r²SCAN at the lower cutoff and with no new search, 55 formation energies moved by 0.13 eV, and 39 levels by 0.12 (root mean squares; both about 9% of that gap). Those of charged added O, of two holes and of two trapped electrons moved by up to 0.5. At the same structures, 16 r²SCAN levels differed in VASP by 0.04 eV, and 47 formation energies by 0.08 (root mean squares; 3 and 6% of that gap).", "lab_check": "No energy or level of this defect in an amorphous film was compared with a measurement, so those and their trends with composition are unchecked. In crystals, the enthalpies of making ZnCl₂, GaCl₃ and InCl₃ from their metals' oxides and Cl₂, with O₂ given off, were compared with measured ones, at 298 K and with r²SCAN's harmonic modes. HSE06's were 0.06 eV off for each Cl (a root mean square; 25% of these small enthalpies), within our bar of 0.2 eV, r²SCAN's 28%, DD-PBE0's 24% and HISS's 9%. HSE06's changes between metals were off by 12% of the measured changes, within our bar of 50%. None has dispersion, which would lower these open crystals, so errors may cancel there. HSE06's gap of amorphous InGaZnO₄ is 21% under measured ones, and DD-PBE0's and HISS's are 8 to 9% over.", "cell": {"atoms": "In12 Zn60 O78", "side_Å": 12.29, "film's_density_g/cm³": 5.92}, "site": "cell 4, site 113, an O that was chosen at random, apart from its cell's others", "cell's_gap_eV": {"r²SCAN": 0.86, "HSE06": 1.97, "DD-PBE0": 2.69, "HISS": 2.86, "HSE06, relaxed": 2.02}, "calculated_static_permittivity_in_the_correction": 12.1, "charges": [{"charge": "−1", "starting_structures": "54", "it_is": "a chloride ion", "its_anions": [{"atom": "Cl", "its_metals_(and_how_many_O_each_has)": "Zn at 2.44 Å (4 O), Zn at 2.57 Å (3 O), Zn at 2.76 Å (4 O), In at 2.76 Å (5 O)", "Bader_charge_e": -0.69}], "from_the_chosen_site_Å": 6.5, "film's_change": {"furthest_move": "O by 1.23 Å", "move_over_0.5_Å": "3 O and 2 Zn", "bonds_broken": "2 Zn–O", "bonds_made": "1 In–O and 1 Zn–O"}, "atoms_within_3.5_Å_xyz": "Cl 0.00 0.00 0.00; Zn 1.14 1.94 -0.94; Zn 0.98 -2.37 -0.23; Zn -1.44 -0.40 2.32; In -2.09 -1.49 -1.02; O 2.41 -1.25 -0.67; O -1.86 -1.85 1.05; O -0.74 1.42 2.47; Zn -1.36 0.93 -2.52; Zn 1.20 1.13 2.54; O 0.62 1.08 -2.81; Zn -0.71 2.80 1.15; O 1.75 2.34 1.08; O -2.84 0.80 -1.29; O -0.48 3.09 -0.85; O -0.64 -3.16 -1.00; O -1.50 -0.97 -2.98", "its_own_atoms'_wavenumbers_cm⁻¹": [242, 206, 156], "formation_energy_eV": {"r²SCAN": -0.35, "HSE06": -0.19, "DD-PBE0": -0.53, "HISS": -0.76, "HSE06, relaxed": -0.21}, "of_which_the_images'_correction_in_r²SCAN_eV": 0.09, "to_add_for_a_free_energy_eV": {"against": "1 bar of Cl₂", "100 °C": 0.34}}], "notes": ["At charge −1, this is the form into which it settled while its hops were searched, 0.03 eV under the first search's lowest in r²SCAN."], "note_on_the_runs": "A run of rough relaxations has up to four, with the time of all and the steps of the longest.", "run_times": ["rough r²SCAN relaxations of a search, in our DFT code, 17 runs (150 to 151 atoms): 74 to 781 s each on 4 vCPUs (AMD EPYC, AMD EPYC 9755, Intel Xeon).", "relaxations with a learned potential, and not DFT (151 atoms): 5 s on one shared H100.", "r²SCAN relaxation and single point, in our DFT code, 4 runs (150 to 151 atoms): 145 to 533 s each on 8 vCPUs (AMD EPYC, AMD EPYC 9755, Intel Xeon).", "single points in HSE06, DD-PBE0, HISS, with the search for lower states, in our DFT code, 2 runs (151 atoms): 41 to 64 s each on one H100.", "HSE06 relaxation and single point, in our DFT code, 2 runs (151 atoms): 22 to 24 s each on one H100.", "r²SCAN force constants by finite differences, in our DFT code, 3 runs (150 to 151 atoms): 243 to 560 s each on 8 vCPUs (AMD EPYC 9755, Intel Xeon).", "the molecule Cl₂ in each method, with its modes, in our DFT code (2 atoms): 140 s on 8 vCPUs (AMD EPYC).", "rough r²SCAN relaxations of a search, in our DFT code (150 atoms): 9 s on one H200.", "r²SCAN relaxation and single point, in our DFT code (150 atoms): 10 s on one H200.", "single points in HSE06, DD-PBE0, HISS, with the search for lower states, in our DFT code (150 atoms): 34 s on one H200.", "HSE06 relaxation and single point, in our DFT code (150 atoms): 20 s on one H200.", "single points in r²SCAN, HSE06, DD-PBE0, HISS, with the search for lower states, in our DFT code (150 atoms): 89 s on one H200.", "single points in HSE06, with the search for lower states, in our DFT code (150 atoms): 38 s on one H200."]}